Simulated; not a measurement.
{"step": "RuCp2* → Ru(Cp)* + (Cp)*", "covered_by": "C2H5*, 8 in the cell, or 5.0 a nm²", "abbreviations": {"Cp": "cyclopentadienyl, C5H5"}, "face": "RuAl(100)", "about": "Part of a network of reactions for the thermal atomic layer deposition of RuAl on itself. The slab was cut from the crystal at rev-vdW-DF2's lattice (a = 2.993 Å), and is 8.8 Å thick, with its lowest 57% of atoms held and Al outermost. In rev-vdW-DF2 it had the lowest surface energy of 8 endings of 5 low-index faces that aren't polar, each in its smallest cell, at chemical potentials midway between those of the film's equilibria with its two neighbouring solids. In rev-vdW-DF2's tests of this slab with Cl, CO and an adatom, a finer k-mesh than the energies' moved an energy of adsorption by up to 0.02 eV (0.9%), a wider cell (where the site was the same) by 0.02 eV (0.9%), and more held layers by 0.02 eV (1.2%), where the percentages are of those energies' mean size.", "method": "Plane-wave PAW DFT in our DFT code. rev-vdW-DF2 made the structures and vibrations, from starts that learned potentials proposed, and r²SCAN+rVV10, optB88-vdW and RPBE are single points on those structures. optB88-vdW is close kin to rev-vdW-DF2, so their agreement shows little. RPBE has no dispersion, so it binds large fragments too weakly, to the slab and to each other. A star marks what is adsorbed. Energies are electronic, with no zero-point energy unless they say so. PET-MAD ran with D3 dispersion. The slab is Al72Ru54, with its lowest 72 atoms held, in a cell of 1.61 nm² by 27.5 Å, with a dipole correction. Its k-mesh is 2×2 shifted for structures and 3×3 for energies, which are extrapolated from a Gaussian smearing of 0.2 eV. Each energy had a search for lower electronic states. rev-vdW-DF2's also tested for a magnet, and the other methods have spin only where it found one. In a bond or a structure the slab's atoms are marked (s) and the layer's (l), and z is from the slab's highest atom under the layer alone. Atoms count as bonded within 1.22 times the sum of their covalent radii plus 0.1 Å, and hollows of different stacking aren't told apart. Wavenumbers are with the slab held still, so by the reduced mass the stretch of a bond to one of its atoms is too low, by up to about half where that atom is much the lighter. The layer is held still too, so the stretch of a heavy atom's bond to one of its light atoms can be several times too low. The layer's copies are spectators, and whatever the equation names is added to them. Every structure has that same count, which stay whole on the slab but are arranged anew, and its energy is taken against the layer alone, as its own search arranged it, which needn't be the lowest way. What is added can squeeze the spectators into the rest of a small cell, which can cost more than on a wide face at this coverage. Only a metal atom that is added, bare or in a complex, may bond to spectators, and not if one of its ligands is their like. Any other bond to one counts as another species, and so as another step. Whether such a layer would form, or last at a process's temperature, isn't tested here. Each reactant and product is at its lowest found, in a cell of its own with the whole layer. But RuCp2* was sought by landing the free molecule, so a lower form may lie behind a barrier. A path may pass through such a form, and the values still count from the given one.", "the_layer_alone_in_rev-vdW-DF2": {"copies_by_their_bonds": {"C to 1 Al": 8}}, "search": "The learned potential PET-MAD began 32 scans, tried tops in 48 further arrangements of the spectators, and refined the lowest. DFT tried 2 of its lowest paths, and a lower one may exist. Moves between sites, of the spectators too, are taken to be faster than the step.", "known_errors": ["Against 15 barriers of small molecules on Ru, Rh, Ir and NiAl, derived from measurements (three are those of functionals that match molecular beams, one of them RPBE), the mean absolute error was 0.41 eV (46% of the mean size) in rev-vdW-DF2, 0.50 (55%) in r²SCAN+rVV10, 0.35 (39%) in optB88-vdW and 0.16 (18%) in RPBE. On average rev-vdW-DF2 put the 7 from the gas 0.56 eV (77%) too low, the 5 splittings on the surface 0.29 eV (31%) too low and the 3 recombinations 0.28 eV (22%) too high. In rev-vdW-DF2, 29 differences between them of over 0.2 eV (0.87 on average) were 58% off, and 86% had the right sign. So rev-vdW-DF2 missed our pass mark (0.2 eV and 25%, with differences under 50% off and 85% right in sign). RPBE met it. Trends between faces are barely tested. No measured case had a halogen, a precursor or a large ligand, or was on Mo or a silicide.", "In all 26 whole reactions that were checked against tabulated enthalpies (of metal halides, carbonyls and RuO₄), all four methods put the way from the gaseous precursor to the film too far uphill, by a mean 1.6 to 1.9 eV a molecule (47% to 57% of the mean size). Their spread doesn't show this error, and how it's shared among the steps is unknown.", "That check is of clean faces. Among spectators only two values were checked, water's binding among O on Ru and CO's barrier to burning among O on Rh (with 0.44 of a layer, against the measured 0.5), and the mean absolute error was 0.18 eV (20% of the mean size) in rev-vdW-DF2, 0.33 (37%) in r²SCAN+rVV10, 0.18 (21%) in optB88-vdW and 0.27 (30%) in RPBE. These are too few for a pass.", "A lower arrangement may exist. A fragment that is no step's reactant has seldom had such a start.", "Of 161 random states and tops on covered faces, a search twice as long from another seed found one lower by over 0.1 eV for 29 (18%), by 1.12 eV at most, and only a higher one for 25. It found one for 1 of the 2 that had none.", "In 14 random cases with no spin in the narrower cells, VASP's r²SCAN+rVV10 gave the saddles' heights over their two ends within 0.008 eV of this program's on average (1.0% of their mean size), and 0.04 eV at worst."], "outcome": "The top is a saddle that was converged on DFT's forces, with a negative curvature along its mode. DFT relaxations from its two sides gave the structures before and after it. Those could stop at 0.05 eV/Å, so either may be a shelf and no true minimum. It's the highest point of a path of several stages, not all of which DFT followed.", "top_above_the_reactants_eV": {"covered": {"rev-vdW-DF2": 3.1, "r²SCAN+rVV10": 3.19, "optB88-vdW": 3.03, "RPBE": 4.51, "range": "1.48 eV, 43% of their mean size (0.16 eV without RPBE)"}, "clean": {"rev-vdW-DF2": 1.72, "r²SCAN+rVV10": 1.97, "optB88-vdW": 1.66, "RPBE": 2.08}}, "top_above_the_free_molecule_eV": {"covered": {"rev-vdW-DF2": 2.65, "r²SCAN+rVV10": 2.67, "optB88-vdW": 2.4, "RPBE": 4.8, "range": "2.40 eV, 77% of their mean size (0.27 eV without RPBE)", "signs": "agree"}, "clean": {"rev-vdW-DF2": 1.18, "r²SCAN+rVV10": 1.38, "optB88-vdW": 1.03, "RPBE": 2.25}}, "rates": {"about": "By transition-state theory, at kT/h over the highest in free energy of the top and the two sides, with no tunnelling, diffusion or count of equivalent paths. Where two fragments meet, a constant is per site, and is to be multiplied by both coverages. The adsorbate's atoms vibrate harmonically on a rigid slab, with imaginary modes and those under 50 cm⁻¹ raised to that, which understates the entropy of what is loosely bound. They leave out the layer's own vibrations and the entropy of its arrangements. The products apart have no energy here, so no rise to them is counted.", "°C": [200, 300, 400], "forward": {"rev-vdW-DF2_zero_point_change_to_the_top_eV": -0.14, "rev-vdW-DF2_prefactor_over_the_top_at_300_°C_per_s": "2.7e+11", "log10_rate_constant_per_s": {"rev-vdW-DF2": [-20.2, -14.7, -10.7], "r²SCAN+rVV10": [-21.1, -15.4, -11.4], "optB88-vdW": [-19.4, -14.0, -10.2], "RPBE": [-35.2, -27.1, -21.3], "range": [15.8, 13.1, 11.1], "range_without_RPBE": [1.7, 1.4, 1.2]}}, "from_the_gas": {"about": "Of an ideal gas that is trapped at every collision, and then either leaves or takes this step, on 15 sites a nm². It assumes a free way to where the path begins, which may be a ready hole in the layer, so the real chance may be orders of magnitude lower.", "collisions_per_site_and_s_at_10_Pa": [5300.0, 4800.0, 4500.0], "log10_chance_per_collision_if_the_way_in_is_free": {"rev-vdW-DF2": [-32.3, -27.4, -23.9], "r²SCAN+rVV10": [-32.5, -27.6, -24.0], "optB88-vdW": [-29.6, -25.2, -22.0], "RPBE": [-55.2, -46.3, -40.0], "range": [25.6, 21.1, 18.0], "range_without_RPBE": [2.9, 2.4, 2.0]}}}, "in_rev-vdW-DF2": {"apart": {"RuCp2*": "it lies clear of the slab"}, "along_the_path": {"before": {"eV_against_the_top_on_the_structures_mesh": -0.71, "parting_Ru1–C6_Å": 2.35, "bonded": "C to 1 Al (×3)"}, "top": {"eV_against_the_top_on_the_structures_mesh": 0.0, "parting_Ru1–C6_Å": 2.7, "bonded": "C to 1 Al (×3); Ru to a spectator's C"}, "after": {"eV_against_the_top_on_the_structures_mesh": -0.2, "parting_Ru1–C6_Å": 2.91, "bonded": "C to 1 Al (×3); Ru to a spectator's C; Ru to a spectator's H"}}, "at_the_top": {"bonds_to_the_slab_Å": {"C4–Al(s)": [2.11], "C6–Al(s)": [2.04], "C8–Al(s)": [2.13]}, "own_bonds_Å": {"C2–C4": 1.48, "C4–C6": 1.56, "Ru1–H7": 1.79, "C6–H7": 1.17, "C6–C8": 1.54, "C2–C10": 1.38, "C8–C10": 1.46, "Ru1–C12": 2.14, "Ru1–C14": 2.12, "C12–C14": 1.44, "Ru1–C16": 2.14, "C14–C16": 1.44, "Ru1–C18": 2.12, "C16–C18": 1.43, "Ru1–C20": 2.11, "C12–C20": 1.44, "C18–C20": 1.45}, "bader_charge_e": -1.39, "bader_charges_e": {"Ru1": 0.61, "C2": -0.22, "C4": -0.51, "C6": -0.58, "C8": -0.5, "C10": -0.12, "C12": -0.09, "C14": -0.08, "C16": -0.09, "C18": -0.08, "C20": -0.09}, "work_function_eV": {"the_layer_alone": 4.15, "with_it": 3.67}, "wavenumbers_cm-1": "12i 40 60 65 99 126 135 154 230 240 299 364 405 417 431 462 541 552 559 604 718 750 779 790 794 801 808 815 824 832 870 875 878 899 957 974 986 1004 1013 1033 1036 1074 1092 1173 1229 1234 1313 1333 1338 1377 1380 1391 1462 2241 2993 2994 3102 3122 3122 3132 3133 3140 3148", "to_the_nearest_spectators_Å": ["Ru1–C(l) 2.39", "H11–H(l) 1.99", "H3–H(l) 2.02", "H11–H(l) 2.03"], "structure_Å": "Ru1 0.00 0.00 3.62; C2 -3.99 1.37 2.07; H3 -4.88 1.94 2.34; C4 -2.69 1.97 1.71; H5 -2.37 2.80 2.35; C6 -1.69 0.78 1.66; H7 -1.11 1.02 2.65; C8 -2.58 -0.47 1.76; H9 -2.20 -1.34 2.30; C10 -3.91 0.00 2.13; H11 -4.74 -0.65 2.38; C12 -0.71 1.06 5.34; H13 -1.23 2.01 5.29; C14 0.72 0.87 5.41; H15 1.46 1.67 5.44; C16 0.99 -0.54 5.44; H17 1.98 -1.00 5.52; C18 -0.26 -1.23 5.33; H19 -0.40 -2.31 5.29; C20 -1.31 -0.24 5.26; H21 -2.38 -0.44 5.15; Al(s) -2.83 2.88 -0.19; Al(s) -0.78 0.83 -0.16; Al(s) -2.83 -1.25 -0.21; C(l) 1.28 -1.18 1.98; H(l) -6.13 -1.33 3.63; H(l) -6.59 3.00 2.57; H(l) -5.12 -2.65 2.47"}}, "notes": ["On the clean face, the saddle's mode hardly changes the reacting Ru–C distance, so it's mainly another motion, such as a turn, a slide or an approach to the slab.", "In RPBE the reactant lies above the free molecule at this structure, so barriers and rates from that state mean little there."], "run_times": ["a search for a fragment's layers with the learned potential PET-MAD (252 atoms): 12,454 s on 16 vCPUs (Intel Xeon).", "anneals by molecular dynamics, and relaxations with a learned potential, and not DFT (182 atoms): 106 s on one shared H100.", "relaxations with a learned potential, and not DFT (182 atoms): 1 s on one shared H100.", "rev-vdW-DF2 relaxation of a slab in our DFT code, 4 runs (182 atoms): 193 to 626 s each on 16 vCPUs (AMD EPYC, Intel Xeon).", "rev-vdW-DF2 single point on a slab in our DFT code, with a search for lower electronic states, 2 runs (182 atoms): 159 to 481 s each on 16 vCPUs (AMD EPYC, Intel Xeon).", "a search for a fragment's poses with the learned potential PET-MAD (147 atoms): 1,067 s on 16 vCPUs (AMD EPYC).", "a search for a step's saddles with the learned potential PET-MAD, 2 runs (147 to 203 atoms): 3,409 to 9,491 s each on 16 vCPUs (AMD EPYC, Intel Xeon).", "a search for a fragment's poses among spectators with the learned potential PET-MAD (203 atoms): 1,649 s on 16 vCPUs (Intel Xeon).", "rev-vdW-DF2 search for a saddle and its ends in our DFT code, with the learned potential PET-MAD choosing the steps (203 atoms): 2,491 s on 16 vCPUs (AMD EPYC).", "r²SCAN+rVV10 single point on a slab in our DFT code, with a search for lower electronic states (182 atoms): 281 s on 16 vCPUs (AMD EPYC).", "optB88-vdW single point on a slab in our DFT code, with a search for lower electronic states (182 atoms): 131 s on 16 vCPUs (AMD EPYC).", "RPBE single point on a slab in our DFT code, with a search for lower electronic states (182 atoms): 66 s on 16 vCPUs (AMD EPYC).", "rev-vdW-DF2 single point on a slab in our DFT code, with a search for lower electronic states (203 atoms): 371 s on 32 vCPUs (AMD EPYC).", "r²SCAN+rVV10 single point on a slab in our DFT code, with a search for lower electronic states (203 atoms): 155 s on 32 vCPUs (AMD EPYC).", "optB88-vdW single point on a slab in our DFT code, with a search for lower electronic states (203 atoms): 54 s on 32 vCPUs (AMD EPYC).", "RPBE single point on a slab in our DFT code, with a search for lower electronic states (203 atoms): 71 s on 32 vCPUs (Intel Xeon).", "rev-vdW-DF2 force constants of an adsorbate by finite differences in our DFT code, 4 runs (203 atoms): 1,122 to 3,602 s each on 16 vCPUs (AMD EPYC, Intel Xeon)."]}